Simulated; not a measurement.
{"formula": "Li5Fe5Ti2O12", "space_group": "C2", "property": "altermagnetism and spin splitting", "method": {"name": "r²SCAN+U (U = 2.5 eV on Fe and 1.4 eV on Ti)", "program": "dft", "known_error": "Its classing of a given order agreed with a second analysis for all 137 antiferromagnets in our tests, so it is as sure as the calculated order and structure."}, "notes": ["In the calculated order, spins are opposed in all of the Fe2–Fe3 pairs at 2.95 Å and in none of the Fe2–Fe4 pairs at 2.98 Å. An element's sites are numbered as they come in the structure. The real crystal's pattern can be another.", "The remaining notes are on the crystal's structure and ground state.", "In our tests on oxides, the gap in r²SCAN with a U missed measured ones by 0.5 eV on average, and was about as often too wide as too narrow.", "r²SCAN+U can choose the wrong magnetic order, or give one to a crystal that really has none."], "caution": "The crystal's structure or ground state is in some doubt; see the notes after the results.", "structure": {"cell": {"a": 5.142, "b": 9.008, "c": 9.951, "beta": 101.16}, "sites": [["Li", "2a", 0, 0, 0], ["Li", "4c", 0.2507, 0.8309, 0.248], ["Li", "4c", 0.2486, 0.0036, 0.7539], ["Fe", "2a", 0, 0.3351, 0], ["Fe", "2b", 0, 0.4981, 0.5], ["Fe", "2b", 0, 0.8376, 0.5], ["Fe", "4c", 0.2508, 0.1632, 0.2481], ["Ti", "2a", 0, 0.6637, 0], ["Ti", "2b", 0, 0.1596, 0.5], ["O", "4c", 0.111, 0.0144, 0.3724], ["O", "4c", 0.1202, 0.3227, 0.3875], ["O", "4c", 0.1048, 0.5037, 0.8867], ["O", "4c", 0.1293, 0.8164, 0.8813], ["O", "4c", 0.1462, 0.6631, 0.3824], ["O", "4c", 0.1426, 0.1763, 0.8873]], "relaxed_in": "r²SCAN+U (U = 2.5 eV on Fe and 1.4 eV on Ti)", "starting_structure": "a calculated one from the Materials Project"}, "values": {"is_altermagnet": false, "largest_spin_moment_within_a_sphere_μB": 3.98}, "ground_state": {"method": "r²SCAN+U", "program": "dft", "energy_above_hull_meV_per_atom": 28, "magnetic_order": "antiferromagnetic"}, "notes_on_the_results": {"notes": ["It isn't an altermagnet, since a translation takes one spin's atoms to the other's, which makes the two spins' bands the same at every k-point. None of the orders that were searched is one.", "The remaining notes are on the crystal's structure and ground state.", "The lowest calculated mixture of competing phases rests on the fitted energy of Fe, with which that metal's compounds are usually off by 0.1 eV for each of its atoms, and seldom by over 0.3. Alloys and other metal-rich compounds of Fe are left out in r²SCAN+U, and one of them might lower the mixture."]}}